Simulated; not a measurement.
{"formula": "Au7Zn2Al2", "space_group": "Imm2", "property": "plasma frequency and Fermi velocity", "method": {"name": "r²SCAN", "program": "The DFT code and BoltzTraP2 26.3.1", "known_error": "In our tests on 28 metals, its plasma frequencies missed the measured ones by 13% in the median and were mostly too high, most of all in the magnets Fe and FeSn, at 1.7 and 2.6 times the measured."}, "notes": ["BoltzTraP2 interpolated the bands from 1268 irreducible k-points. The sums over the Fermi surface are at 300 K, without spin–orbit coupling. The plasma frequency is Drude's, unscreened. All electrons are taken to have one mean free path λ, which isn't calculated. Correlations that make electrons heavier are left out."], "values": {"plasma_frequency_eV": 6.67, "rms_fermi_velocity_1e5_m_per_s": 10.9, "resistivity_times_mean_free_path_1e-16_ohm_m2": 12.6, "lowest_plasma_frequency_eV": 5.72, "highest_plasma_frequency_eV": 7.51, "resistivity_times_mean_free_path_along_best_axis_1e-16_ohm_m2": 10.6, "resistivity_times_mean_free_path_along_worst_axis_1e-16_ohm_m2": 15.8}, "structure": {"cell": {"a": 4.285, "b": 12.049, "c": 7.065}, "sites": [["Au", "2a", 0, 0, 0], ["Au", "4d", 0, 0.1354, 0.3407], ["Au", "4d", 0, 0.3417, 0.5535], ["Au", "4d", 0, 0.3527, 0.1313], ["Zn", "2a", 0, 0, 0.6365], ["Zn", "2b", 0, 0.5, 0.8306], ["Al", "4d", 0, 0.2021, 0.8438]], "relaxed_in": "r²SCAN", "starting_structure": "a calculated one from the Alexandria database"}, "ground_state": {"method": "r²SCAN", "program": "dft", "energy_above_hull_meV_per_atom": 37, "magnetic_order": "none"}, "notes_on_the_results": {"notes": ["The plasma frequency is 7.51 eV along a, 6.67 along c and 5.72 along b, with a root mean square of 6.67. On their own k-mesh, these sums have 0.24 states per eV and atom at the Fermi level.", "The resistivity times λ is 10.6 × 10⁻¹⁶ Ω m² along a, 12.5 along c and 15.8 along b, with a harmonic mean of 12.6."]}, "run_times": {"this_property": ["r²SCAN single point with band energies, 8 runs (11 atoms, 240 k-points): from 12 s (bands at 77 k-points) to 41 s (bands at 320 k-points) on 16 vCPUs (AMD EPYC), summing to 3.8 min.", "BoltzTraP2, band interpolation and Boltzmann transport, 4 runs (11 atoms, 5 bands): from 12 s (77 irreducible k-points) to 17 s (1,268 irreducible k-points) on 4 vCPUs (Intel Xeon), summing to 55 s.", "Together these used 64 vCPU-minutes."]}}